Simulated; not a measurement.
{"formula": "Na5AuO4", "space_group": "C2/m", "property": "refractive index and optical absorption", "method": {"name": "r²SCAN by independent particles, moved to HSE06's gap, without excitons, local fields, phonons or spin–orbit coupling", "program": "dft", "known_error": "In our tests on 54 crystals with direct gaps over 1.2 eV, it missed the refractive index measured below the gap by 3% on average, while Abbe numbers were about a quarter too high, and absorption near the edge was often only half the measured."}, "notes": ["If p, d or f levels of Au form a band edge, spin–orbit coupling mixes them, which can brighten a weak or forbidden transition, though not one that parity forbids.", "If this gap lies between the filled and the empty d levels of Au, excitations within that shell can absorb light far below it.", "The onsets share the error of HSE06's gap. In our one test on a compound with trivalent Cu, Ag or Au, the mixed-valent AgO, HSE06's gap was a few tenths of an eV narrower than the measured one, though it often overstates other metals' gaps between d levels.", "Coordinates of k are in the reciprocal axes of the conventional cell.", "The remaining notes are on the crystal's structure and ground state.", "In our tests on compounds of Rh, Ir, Pd, Pt or Au with oxygen or a halogen, the gap in r²SCAN was typically 30 to 50% narrower than HSE06's, which may itself be too wide."], "structure": {"cell": {"a": 5.478, "b": 10.196, "c": 5.494, "beta": 108.58}, "sites": [["Na", "2a", 0, 0, 0], ["Na", "4g", 0, 0.2961, 0], ["Na", "4h", 0, 0.1888, 0.5], ["Au", "2d", 0, 0.5, 0.5], ["O", "8j", 0.2225, 0.3601, 0.7329]], "relaxed_in": "r²SCAN", "starting_structure": "a calculated one, made by putting other elements into a structure from the Materials Project or the Crystallography Open Database and relaxing it with the learned potential PET-OMat"}, "values": {"refractive_index_at_long_wavelengths": 1.82, "electronic_permittivity": 3.32, "refractive_index_at_589_nm": 1.88, "refractive_index_at_589_nm_by_polarisation": {"at 34° from a": 1.69, "along b": 1.96, "at 53° from c": 1.99}, "birefringence_at_long_wavelengths": 0.258, "birefringence_at_589_nm": 0.298, "abbe_number": 17, "onset_of_direct_absorption_at_1_per_μm_eV": 3.82, "onset_above_band_gap_eV": 0.47, "onset_of_direct_absorption_at_10_per_μm_eV": 4.26, "direct_absorption_at_589_nm_per_μm": 0, "efficiency_of_an_ideal_solar_cell_0.5_μm_thick_by_direct_absorption_percent": 0.3}, "ground_state": {"method": "r²SCAN", "program": "dft", "energy_above_hull_meV_per_atom": 0, "magnetic_order": "none"}, "notes_on_the_results": {"notes": ["Every transition is moved up by 1.28 eV, which makes the least direct gap 3.46 eV, as in HSE06. The band gap in HSE06 is 3.34 eV, and without phonons nothing is absorbed between the two.", "The transition across r²SCAN's least direct gap, at the zone-boundary point k = (0, 1, 0.5), is forbidden or nearly so: its Kane energy 2|p|²/m is under 0.01 eV. The first transition at that point whose mean Kane energy is 1 eV or more lies 1.66 eV higher.", "Direct absorption that is under 1 per μm, but can still matter in a thick piece, begins at the least direct gap of 3.46 eV.", "The polarisations' onsets lie close together: their spread, from where one reaches 1 per μm to where all do, is 0.05 eV.", "Up to 10 eV, the mean ε₂, smoothed by 0.1 eV, has peaks of 5.0 at 5.1 eV, 7.1 at 6.3 eV and 2.6 at 7.9 eV.", "In hindsight, the test on AgO probably shows no error of HSE06's."]}, "run_times": {"this_property": ["HSE06 single point with band energies (10 atoms, 80 k-points, bands at 3 k-points): 16 s on 16 vCPUs (AMD EPYC).", "r²SCAN single point with independent-particle optics (10 atoms, 5×5×5 k-mesh, 76 bands, k·p interpolation between the k-points): 46 s on 4 vCPUs (Intel Xeon).", "r²SCAN single point with independent-particle optics (10 atoms, 5×5×5 k-mesh, 1 k-point for the optics, 16 empty bands): 12 s on 4 vCPUs (Intel Xeon).", "Together these used 8.1 vCPU-minutes."]}}